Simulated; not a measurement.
{"formula": "Ba8Fe3N8", "space_group": "C2/m", "property": "Bader charges", "method": {"name": "r²SCAN, with Bader's analysis of the density", "program": "our DFT code", "known_error": "In our tests on over 100 crystals, our DFT code's and VASP's mean charges of an element differed by 0.01 e in the median, and by about 0.3 e at most, in perchlorates, where our DFT code's match a calculation with all the electrons."}, "notes": ["Sites are numbered by element in the order of the structure's list, and are given only where an element's atoms differ by 0.05 e or more.", "A Bader charge is not an oxidation state: in a salt it's usually smaller, and in an alloy it also counts how the atoms share the space.", "Our own script averages the atoms' charges, and gives any maximum of the density on a bond between two like atoms of a non-metal or metalloid to those atoms.", "Electrons between the atoms, as in an electride, count as an atom's unless the density has a maximum there.", "The remaining notes are on the crystal's structure and ground state.", "A non-collinear magnetic order, of which none was calculated, may be lower.", "r²SCAN can give a metal moments that are too large, or that the real one lacks, and can choose the wrong order.", "r²SCAN puts the magnetic metals Cr, Fe and Co too low in energy beside many of their compounds, so this crystal's energy above the hull may be too high."], "caution": "The crystal's structure or ground state is in some doubt; see the notes after the results.", "structure": {"cell": {"a": 19.754, "b": 5.68, "c": 7.822, "beta": 106.16}, "sites": [["Ba", "4i", 0.097, 0, 0.4582], ["Ba", "4i", 0.1672, 0, 0.9649], ["Ba", "4i", 0.2986, 0, 0.6954], ["Ba", "4i", 0.4697, 0, 0.2336], ["Fe", "2a", 0, 0, 0], ["Fe", "4i", 0.3127, 0, 0.2962], ["N", "4i", 0.0222, 0, 0.7875], ["N", "4i", 0.2302, 0, 0.3312], ["N", "4i", 0.3204, 0, 0.0844], ["N", "4i", 0.3877, 0, 0.4752]], "relaxed_in": "r²SCAN", "starting_structure": "a calculated one from the Materials Project"}, "values": {"mean_charges_e": {"Ba": 1.32, "Fe": 0.61, "N": -1.55}, "charges_of_unlike_sites_e": {"Fe1": 0.09, "Fe2": 0.88, "N1": -1.71, "N2": -1.5, "N3": -1.47, "N4": -1.51}, "mean_basin_volumes_Å3": {"Ba": 27.4, "Fe": 19.4, "N": 18.0}}, "ground_state": {"method": "r²SCAN", "program": "our DFT code", "energy_above_hull_meV_per_atom": 38, "magnetic_order": "antiferromagnetic"}, "notes_on_the_results": {"notes": ["The remaining notes are on the crystal's structure and ground state.", "In its magnetic order, a distortion strains the crystal by up to 0.3% and shifts atoms by up to 0.02 Å, which is averaged out in the structure that is given.", "The ground state's bands, in r²SCAN, touch or overlap only slightly, and that functional can close a real gap."]}, "run_times": {"this_property": ["Our DFT code, r²SCAN single point with Bader charges (38 atoms, 120 k-points, spin-polarised): 11 min on 16 vCPUs (Intel Xeon)."]}}